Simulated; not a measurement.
{"formula": "K2Na3TlI6", "space_group": "C2/m", "property": "Bader charges", "method": {"name": "r²SCAN+rVV10, with Bader's analysis of the density", "program": "our DFT code", "known_error": "In our tests on over 100 crystals, our DFT code's and VASP's mean charges of an element differed by 0.01 e in the median, and by about 0.3 e at most, in perchlorates, where our DFT code's match a calculation with all the electrons."}, "notes": ["Sites are numbered by element in the order of the structure's list, and are given only where an element's atoms differ by 0.05 e or more.", "A Bader charge is not an oxidation state: in a salt it's usually smaller, and in an alloy it also counts how the atoms share the space.", "Our own script averages the atoms' charges, and gives any maximum of the density on a bond between two like atoms of a non-metal or metalloid to those atoms.", "The values leave out spin–orbit coupling.", "The remaining notes are on the crystal's structure and ground state.", "Without spin–orbit coupling, the gap in r²SCAN+rVV10 of a halide of Tl or Pb is typically about 10% too narrow.", "With spin–orbit coupling a gap in r²SCAN+rVV10 is usually too narrow, so it needn't be nearer the real one than the gap without."], "structure": {"cell": {"a": 20.758, "b": 4.695, "c": 9.549, "beta": 104.66}, "sites": [["K", "4i", 0.3342, 0, 0.1694], ["Na", "2a", 0, 0, 0], ["Na", "4i", 0.3336, 0, 0.6682], ["Tl", "2c", 0, 0, 0.5], ["I", "4i", 0.1615, 0, 0.0954], ["I", "4i", 0.1724, 0, 0.5681], ["I", "4i", 0.494, 0, 0.7647]], "relaxed_in": "r²SCAN+rVV10", "starting_structure": "a calculated one from the Alexandria database"}, "values": {"mean_charges_e": {"K": 0.82, "Na": 0.87, "Tl": 0.58, "I": -0.81}, "charges_of_unlike_sites_e": {"I1": -0.85, "I2": -0.8, "I3": -0.77}, "mean_basin_volumes_Å3": {"K": 22.3, "Na": 10.5, "Tl": 33.6, "I": 56.7}}, "ground_state": {"method": "r²SCAN+rVV10", "program": "our DFT code", "energy_above_hull_meV_per_atom": 12, "magnetic_order": "none"}, "run_times": {"this_property": ["Our DFT code, r²SCAN+rVV10 single point with Bader charges (12 atoms, 96 k-points): 8 s on 16 vCPUs (AMD EPYC)."]}}